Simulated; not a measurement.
{"formula": "Li", "space_group": "Im-3m", "property": "relaxed structure and ground state", "method": {"name": "B3LYP", "program": "dft", "in_general": "The crystal is relaxed with density functional theory in a plane-wave PAW code, using B3LYP, a hybrid functional that was fitted to molecules, with a fifth of exact exchange, with spin. DFT starts from a learned potential's guess (PET-MAD or PET-OMat) where that lies near the starting structure, and from the starting structure too where the guess goes far. A few collinear magnetic orders are tried wherever a moment survives, and the relaxation keeps the starting symmetry unless such an order lowers it. All this is at 0 K, for perfectly ordered crystals, without zero-point energy, spin–orbit coupling, a Hubbard U or long-range dispersion forces. Here r²SCAN relaxes each crystal first and searches its magnetic orders. B3LYP then relaxes it again on a coarser k-mesh, and its energy is corrected to the usual mesh by the change that r²SCAN shows between the two. In HSE06, where we tested it, that leaves an error of about 2 meV per atom in an insulator, and up to 20 in a metal. Where both functionals give a crystal no moments and a gap of over 0.15 eV, and r²SCAN shows that the coarser mesh displaces its structure, that is corrected in the same way."}, "notes": ["B3LYP began from r²SCAN's result, and ran on a coarser k-mesh. Its energy is corrected to the usual mesh by the change that r²SCAN shows between the two, which in a metal leaves it uncertain by 5 to 20 meV per atom."], "values": {"volume_Å3_per_atom": 20.15, "density_g_per_cm3": 0.57, "formation_energy_eV_per_atom": 0.0, "band_gap_eV": 0.0, "magnetic_order": "none"}, "structure": {"cell": {"a": 3.428}, "sites": [["Li", "2a", 0, 0, 0]], "relaxed_in": "B3LYP", "starting_structure": "a measured one from the Crystallography Open Database", "before_relaxation": {"space_group": "Im-3m", "cell": {"a": 3.509}, "sites": [["Li", "2a", 0, 0, 0]]}}, "measured": ["Measured at 293 K: a = 3.509 Å (Covington and Montgomery, The Journal of Chemical Physics, 1957; COD 9012448). The relaxed volume is 6.8% smaller."], "notes_on_the_results": {"notes": ["Relaxed Li: space group Im-3m, 1 atom in the primitive cell, 20.15 Å³ per atom, 0.57 g/cm³", "Neighbours: Li has 14 Li (8 at 2.97 and 6 at 3.43 Å).", "Formation energy: 0.000 eV per atom, from bcc Li (space group Im-3m).", "Magnetism: no moments.", "r²SCAN had relaxed the crystal to 21.02 Å³ per atom.", "Band gap (B3LYP): none, so it is a metal."]}, "run_times": {"this_calculation": ["r²SCAN single point, 3 runs (1 atom): from 2 s (8×8×8 k-mesh, spin-polarised) to 3 s (22×22×22 k-mesh) on 4 vCPUs (Intel Xeon), summing to 7 s.", "r²SCAN relaxation, 3 runs (1 atom): from 5 s (22×22×22 k-mesh, 2 steps) to 9 s (16×16×16 k-mesh, spin-polarised, 5 steps) on 4 vCPUs (Intel Xeon), summing to 23 s.", "B3LYP relaxation (1 atom, 13×13×13 k-mesh, 4 steps): 45 s on 16 vCPUs (AMD EPYC).", "Together these used 14 vCPU-minutes."]}}